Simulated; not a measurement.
{"formula": "C17H19NO3", "space_group": "P2_1", "property": "spin–orbit splittings at the band edges", "method": {"name": "r²SCAN with spin–orbit coupling", "program": "dft", "known_error": "In our tests on 11 semiconductors with no atom heavier than tellurium, r²SCAN's split-off energies were typically 5% under the measured ones (in Carrier and Wei, arXiv:cond-mat/0403409), while its gaps are usually too narrow, and its spin splittings have had only one test against measurement (Sakano et al., arXiv:1205.3005)."}, "notes": ["The bands, and so the gap, were made self-consistent with spin–orbit coupling, with no atom moved.", "Coordinates of k are in the reciprocal axes of the conventional cell.", "The remaining notes are on the crystal's structure and ground state.", "In a crystal of molecules, the gap in r²SCAN+rVV10 was typically 35 to 45% narrower than by G₀W₀ in our tests."], "values": {"r²SCAN_gap_without_the_coupling_eV": 2.37, "r²SCAN_gap_with_the_coupling_eV": 2.37, "valence_top_at": "near k = (0.5, 0.5, −0.46)", "conduction_bottom_at": "near k = (0.5, 0.17, 0)", "valence_spin_splitting_meV": 0, "conduction_spin_splitting_meV": 0}, "structure": {"cell": {"a": 9.866, "b": 6.352, "c": 11.475, "beta": 104.09}, "sites": [["C", "2a", -0.0041, 0, 0.3745], ["C", "2a", -0.0043, 0.8999, 0.72], ["C", "2a", 0.1112, 0.2576, 0.2786], ["C", "2a", 0.1065, 0.0563, 0.3255], ["C", "2a", 0.1107, 0.6424, 0.6213], ["C", "2a", 0.1058, 0.8429, 0.6704], ["C", "2a", 0.1232, 0.8433, 0.0494], ["C", "2a", 0.2097, 0.4879, 0.9459], ["C", "2a", 0.2233, 0.5812, 0.5601], ["C", "2a", 0.242, 0.2908, 0.9027], ["C", "2a", 0.2781, 0.5583, 0.0585], ["C", "2a", 0.3404, 0.1639, 0.9736], ["C", "2a", 0.3529, 0.4799, 0.6413], ["C", "2a", 0.3872, 0.4359, 0.1348], ["C", "2a", 0.4121, 0.2316, 0.0899], ["C", "2a", 0.4459, 0.3882, 0.5633], ["C", "2a", 0.5013, 0.088, 0.1657], ["H", "2a", -0.0066, 0.8445, 0.4132], ["H", "2a", -0.0093, 0.0575, 0.7554], ["H", "2a", 0.0335, 0.74, 0.0465], ["H", "2a", 0.1156, 0.9827, 0.1022], ["H", "2a", 0.1241, 0.8904, 0.9581], ["H", "2a", 0.1291, 0.5831, 0.8889], ["H", "2a", 0.1987, 0.3044, 0.2428], ["H", "2a", 0.1806, 0.4689, 0.4884], ["H", "2a", 0.191, 0.9466, 0.326], ["H", "2a", 0.1872, 0.9563, 0.6665], ["H", "2a", 0.1856, 0.2411, 0.814], ["H", "2a", 0.258, 0.7181, 0.5168], ["H", "2a", 0.3244, 0.3529, 0.6952], ["H", "2a", 0.3635, 0.009, 0.9435], ["H", "2a", 0.3886, 0.2528, 0.5149], ["H", "2a", 0.4241, 0.7194, 0.3147], ["H", "2a", 0.4479, 0.7846, 0.6988], ["H", "2a", 0.4558, 0.5051, 0.4959], ["H", "2a", 0.4872, 0.4294, 0.8661], ["O", "2a", 0.2496, 0.7414, 0.1085], ["O", "2a", 0.4193, 0.8349, 0.3713], ["O", "2a", 0.4544, 0.503, 0.2379], ["N", "2a", 0.4291, 0.6338, 0.7252]], "relaxed_in": "r²SCAN+rVV10", "starting_structure": "a measured one from the Crystallography Open Database"}, "ground_state": {"method": "r²SCAN+rVV10", "program": "dft", "energy_above_hull_meV_per_atom": 182, "magnetic_order": "none"}, "notes_on_the_results": {"notes": ["Without the coupling, neither edge is a threefold level that lies clear of the other bands, so no split-off energy is given.", "Spins at the valence edge: the band's two branches lie within 1 meV of each other. At the zone-boundary point k = (0.5, 0.5, −0.5) the level is fourfold, or nearly, so no one linear coefficient describes it.", "Spins at the conduction edge: the band's two branches lie within 1 meV of each other. The edge lies 0.165 Å⁻¹ from the zone-boundary point k = (0.5, 0, 0), where time reversal makes them meet, and 1.9 meV lower than the band there. That is more than the splitting, so the edge has been moved by something else, and no linear coefficient describes it."]}, "run_times": {"this_property": ["r²SCAN single point, 2 runs (80 atoms): 12 s (18 k-points) and 24 s (60 k-points) on 16 vCPUs.", "r²SCAN single point with band energies, 2 runs (80 atoms, 18 k-points): 34 s (bands at 46 k-points) and 68 s (bands at 51 k-points) on 16 vCPUs.", "r²SCAN+SOC single point with band energies (80 atoms, 18 k-points, with a search for the band edges over many further k-points): 2.5 min on 16 vCPUs (AMD EPYC).", "Together these used 76 vCPU-minutes."]}}